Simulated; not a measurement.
{"formula": "Ca5Ge3O11", "space_group": "P-1", "property": "relaxed structure and formation energy", "method": {"name": "r²SCAN", "program": "dft", "known_error": "On oxides and halides in our tests, it missed measured formation enthalpies by 0.07 eV per atom and volumes by 1% on average. Its competing phases and elements may have used one too. Put on one zero, their energies agreed within 0.13 meV per atom in nine of ten, but about one magnetic run in fifty ended in another state."}, "notes": ["A learned potential took the relaxation's first steps, and DFT finished it. No distortion of lower symmetry was looked for, except any that an order of spins or orbitals brings, so the crystal may be unstable against one.", "The hull is built from a list of measured and predicted phases of these elements, in the same method. Most of those were relaxed by a learned potential and then loosely by DFT, which in a few left the potential's cell as it was.", "A label such as Ca1 counts that element's sites, in the structure's order.", "The formation energy is relative to fcc Ca, diamond Ge and O₂ molecules.", "Our list of phases has no other structure of this formula, so none was compared.", "The gap in r²SCAN is typically 20 to 30% too narrow, by our tests."], "structure": {"cell": {"a": 6.96, "b": 6.981, "c": 11.019, "alpha": 85.45, "beta": 84.47, "gamma": 77.53}, "sites": [["Ca", "2i", 0.0032, 0.0325, 0.2431], ["Ca", "2i", 0.0747, 0.4506, 0.7536], ["Ca", "2i", 0.2887, 0.7009, 0.0044], ["Ca", "2i", 0.318, 0.6743, 0.4931], ["Ca", "2i", 0.4596, 0.0947, 0.7681], ["Ge", "2i", 0.1939, 0.1828, 0.4636], ["Ge", "2i", 0.2059, 0.2142, 0.0159], ["Ge", "2i", 0.4542, 0.4263, 0.2675], ["O", "2i", 0.0107, 0.6859, 0.8946], ["O", "2i", 0.0251, 0.7118, 0.6051], ["O", "2i", 0.1319, 0.1533, 0.8766], ["O", "2i", 0.1645, 0.1579, 0.621], ["O", "2i", 0.248, 0.5779, 0.2117], ["O", "2i", 0.2834, 0.9664, 0.3873], ["O", "2i", 0.2924, 0.9941, 0.1025], ["O", "2i", 0.3658, 0.3414, 0.4237], ["O", "2i", 0.3742, 0.3612, 0.9633], ["O", "2i", 0.3991, 0.7788, 0.7956], ["O", "2i", 0.4085, 0.4274, 0.6696]], "relaxed_in": "r²SCAN", "before_relaxation": {"source": "a measured one from the Crystallography Open Database", "space_group": "P-1", "cell": {"a": 6.95, "b": 6.97, "c": 10.998, "alpha": 85.33, "beta": 84.56, "gamma": 77.52}, "sites": [["Ca", "2i", 0.0042, 0.0306, 0.2433], ["Ca", "2i", 0.0753, 0.4518, 0.7548], ["Ca", "2i", 0.2894, 0.7019, 0.0041], ["Ca", "2i", 0.3163, 0.6755, 0.4934], ["Ca", "2i", 0.4593, 0.0929, 0.7667], ["Ge", "2i", 0.1942, 0.1841, 0.4632], ["Ge", "2i", 0.2063, 0.2133, 0.0154], ["Ge", "2i", 0.4533, 0.4284, 0.2683], ["O", "2i", 0.0098, 0.6874, 0.8954], ["O", "2i", 0.024, 0.712, 0.6054], ["O", "2i", 0.1322, 0.1518, 0.877], ["O", "2i", 0.1628, 0.1586, 0.6198], ["O", "2i", 0.2486, 0.5796, 0.2123], ["O", "2i", 0.2852, 0.9686, 0.3884], ["O", "2i", 0.2942, 0.9946, 0.1018], ["O", "2i", 0.3642, 0.3424, 0.4237], ["O", "2i", 0.3721, 0.3617, 0.9627], ["O", "2i", 0.4, 0.7746, 0.7946], ["O", "2i", 0.4089, 0.4273, 0.6695]]}}, "values": {"formation_energy_eV_per_atom": -2.723, "energy_above_hull_meV_per_atom": 10, "cohesive_energy_eV_per_atom": 5.53, "band_gap_eV": 4.12, "gap_is_direct": true, "least_direct_gap_eV": 4.12, "density_g_per_cm3": 3.8, "volume_Å3_per_atom": 13.67, "magnetic_order": "none", "dimensions_of_bonding": 3, "is_polar": false, "nearest_neighbours_Å": {"Ge–O": 1.72, "Ca–O": 2.24}, "neighbours": {"Ca1 and Ca5": "7 O at 2.29 to 2.89 Å [more O from 3.29 Å]", "Ca2": "6 O at 2.29 to 2.54 Å [CaO₆ octahedron, uneven bonds, angles 70 to 108°; 1 more O at 3.20 Å]", "Ca3": "7 O (6 at 2.35 to 2.41 and 1 at 3.08 Å) [1 more O at 3.35 Å]", "Ca4": "6 O at 2.24 to 2.53 Å", "Ge1, Ge2 and Ge3": "4 O at 1.72 to 1.87 Å [GeO₄, with angles of 91 to 128°]", "O1, O2, O4, O6 and O7": "1 Ge at 1.73 to 1.76 Å and 3 Ca at 2.24 to 2.68 Å", "O3": "1 Ge at 1.78 Å and 4 Ca (3 at 2.31 to 2.44 and 1 at 3.08 Å)", "O5": "1 Ge at 1.72 Å and 2 Ca at 2.29 and 2.39 Å", "O8": "2 Ge at 1.80 and 1.87 Å (128° apart) and 2 Ca at 2.44 and 2.45 Å", "O9 and O10": "1 Ge at 1.72 to 1.75 Å and 3 Ca (2 at 2.32 to 2.41 and 1 at 2.88 to 2.89 Å)", "O11": "1 Ge at 1.76 Å and 4 Ca at 2.39 to 2.53 Å"}, "shortest_distances_of_other_pairs_Å": {"Ca–Ge": 3.08, "Ca–Ca": 3.12, "Ge–Ge": 3.29}, "lowest_mixture_of_other_formulas": [{"formula": "Ca2GeO4", "space_group": "Pnma", "share_of_atoms": 0.737, "formation_energy_eV_per_atom": -2.803, "structure_is_from": "the Materials Project"}, {"formula": "CaGeO3", "space_group": "I4_1/a", "share_of_atoms": 0.263, "formation_energy_eV_per_atom": -2.536, "structure_is_from": "the Materials Project"}], "energy_above_that_mixture_meV_per_atom": 10}, "measured": ["Measured at an unlisted temperature: a = 6.950 Å, b = 6.970 Å, c = 10.998 Å, α = 85.33°, β = 84.56° and γ = 77.52° (Zeitschrift für Kristallographie 212, 519, 1997; COD 1008743). The relaxed volume is 0.5% larger. In the measured cell, the relaxed fractional coordinates put every atom within 0.04 Å of its measured place.", "Measured: volume 13.60 Å³/atom (diffraction)."], "notes_on_the_results": {"notes": ["Through its 6 to 7 O, each Ca shares faces with 0 to 2 Ca, edges with 2 to 5 Ca and 0 to 2 Ge, and corners with 2 to 4 Ca and 3 to 6 Ge. Through its 4 O, Ge1 shares an edge with 1 Ca, and corners with 9 Ca and 1 Ge (Ge–O–Ge 128°). Through its 4 O, Ge2 shares edges with 3 Ca, and corners with 7 Ca. Through its 4 O, Ge3 shares edges with 2 Ca, and corners with 7 Ca and 1 Ge (Ge–O–Ge 128°).", "The relaxed crystal is itself among the listed phases, one from the Materials Project, and the Materials Project or the COD lists a sample in its space group.", "No moments survive from a start with parallel spins.", "The band gap is direct, at Γ."]}, "run_times": {"relaxation_and_ground_state": ["The learned potential PET-MAD, first guess at the structure, which DFT may not use (38 atoms): 14 s on 4 vCPUs (Intel Xeon).", "r²SCAN single point (38 atoms, 18 k-points, spin-polarised): 41 s on 4 vCPUs (AMD EPYC 9R45).", "r²SCAN single point (38 atoms, 90 k-points): 3 s on one H100 GPU.", "r²SCAN relaxation (38 atoms, 18 k-points, 5 steps): 17 s on 16 vCPUs (Intel Xeon).", "r²SCAN single point with band energies, 2 runs (38 atoms, 18 k-points): 10 s (bands at 7 k-points) and 36 s (bands at 103 k-points) on 16 vCPUs (AMD EPYC).", "Together these used 20 vCPU-minutes and 3 s of an H100."]}}